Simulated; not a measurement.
{"formula": "C13H17N3O4", "space_group": "P-1", "property": "orbital make-up of the electronic states", "method": {"name": "r²SCAN+rVV10, with Löwdin's projections of the states", "program": "our DFT code", "known_error": "In our tests on 61 crystals, our DFT code and VASP agreed within 0.05 eV on a centre and 1 point on a share nine times in ten, but another choice of orbitals often changes a share by 10 to 60% of itself, and typically moves a centre by 0.1 eV, or by 0.3 for an early metal's d and 0.7 for a metal's p."}, "notes": ["Our DFT code projects the states on free atoms' orbitals, made orthogonal by Löwdin's method, and our own script averages over energy, so counts and shares are approximate.", "A shell's centre is the mean energy of the middle 80% of its filled states, over all its element's atoms, and its marks are the means around their 10% and 90% points. Its count includes its share of the bonds, so a formally empty shell has one too.", "Energies are from the valence-band top, and states are counted down to −12 eV. A shell may have gaps between its marks, so its centre is a mean and needn't be a level. Weight in a distant band can pull a mark far out, and the centre too.", "The shares of the highest filled and the lowest empty state are means over any states that are degenerate with them. Those within 0.3 eV can differ, since a flatter band nearby can outweigh that state.", "The rest of the states lies in shells that aren't named, such as most elements' outer s, or in no orbital, as between the atoms."], "caution": "Some of these results are doubtful; see the notes after them.", "values": {"filled_shells": {"C 2p": {"electrons_per_atom": 2.7, "centre_eV": -5.6, "lower_mark_eV": -9.7, "upper_mark_eV": -2.1}, "H 1s": {"electrons_per_atom": 0.7, "centre_eV": -5.93, "lower_mark_eV": -10.6, "upper_mark_eV": -2.5}, "O 2p": {"electrons_per_atom": 4.5, "centre_eV": -3.72, "lower_mark_eV": -8.4, "upper_mark_eV": -0.9}, "N 2p": {"electrons_per_atom": 2.9, "centre_eV": -5.98, "lower_mark_eV": -10.4, "upper_mark_eV": -0.5}}, "shares_within_0.3_eV_of_the_valence_band_top_percent": {"N 2p": 51, "H 1s": 17, "C 2p": 16, "O 2p": 9, "the rest": 6}, "shares_within_0.3_eV_of_the_conduction_band_bottom_percent": {"O 2p": 38, "C 2p": 30, "N 2p": 29, "the rest": 3}, "shares_of_the_highest_filled_state_percent": {"N 2p": 57, "H 1s": 19, "C 2p": 11, "O 2p": 6, "the rest": 7}, "shares_of_the_lowest_empty_state_percent": {"C 2p": 36, "O 2p": 33, "N 2p": 28, "the rest": 3}}, "structure": {"cell": {"a": 5.181, "b": 10.723, "c": 12.015, "alpha": 100, "beta": 99.22, "gamma": 102.85}, "sites": [["C", "2i", 0.0074, 0.1847, 0.4415], ["C", "2i", 0.0406, 0.7226, 0.4697], ["C", "2i", 0.0824, 0.0277, 0.6856], ["C", "2i", 0.1078, 0.4938, 0.6522], ["C", "2i", 0.1124, 0.5328, 0.2923], ["C", "2i", 0.1445, 0.4003, 0.5654], ["C", "2i", 0.1702, 0.3625, 0.9677], ["C", "2i", 0.195, 0.2198, 0.0917], ["C", "2i", 0.2633, 0.2744, 0.8784], ["C", "2i", 0.2689, 0.0504, 0.8034], ["C", "2i", 0.2747, 0.7533, 0.4167], ["C", "2i", 0.2942, 0.6527, 0.3251], ["C", "2i", 0.2982, 0.1313, 1.007], ["H", "2i", -0.0271, 0.1893, 0.0749], ["H", "2i", 0.0523, 0.6645, 0.048], ["H", "2i", 0.1278, 0.0083, 0.3077], ["H", "2i", 0.1031, 0.1188, 0.6553], ["H", "2i", 0.1352, 0.4579, 0.2241], ["H", "2i", 0.185, 0.2128, 0.4052], ["H", "2i", 0.1713, 0.2831, 0.7926], ["H", "2i", 0.241, 0.4648, 0.9623], ["H", "2i", 0.2366, 0.0304, 0.0175], ["H", "2i", 0.2523, 0.9564, 0.8289], ["H", "2i", 0.2756, 0.2172, 0.1805], ["H", "2i", 0.3115, 0.9624, 0.5634], ["H", "2i", 0.3136, 0.4229, 0.5232], ["H", "2i", 0.464, 0.6746, 0.2836], ["H", "2i", 0.482, 0.0881, 0.7973], ["H", "2i", 0.4857, 0.309, 0.8902], ["H", "2i", 0.5218, 0.1625, 0.0264], ["O", "2i", 0.2322, 0.7084, 0.7493], ["O", "2i", 0.2776, 0.3527, 0.0814], ["O", "2i", 0.4485, 0.862, 0.4494], ["O", "2i", 0.4873, 0.643, 0.637], ["N", "2i", 0.1445, 0.9339, 0.5982], ["N", "2i", 0.1862, 0.1382, 0.8894], ["N", "2i", 0.2865, 0.6217, 0.6819]], "relaxed_in": "r²SCAN+rVV10", "starting_structure": "a measured one from the Crystallography Open Database"}, "ground_state": {"method": "r²SCAN+rVV10", "program": "our DFT code", "energy_above_hull_meV_per_atom": 290, "magnetic_order": "none"}, "notes_on_the_results": {"notes": ["What a shell has below the lowest energy that is counted, as in the 2s bands of N, O and F, is left out, so its count can be short. That limit may run through a band here, so the marks and centres of H 1s and N 2p may depend on it.", "The remaining notes are on the crystal's structure and ground state.", "Its volume ends 7% smaller than in the measured structure from which it began. The calculation leaves out thermal and zero-point expansion.", "In our tests on crystals of molecules, so narrow a gap in r²SCAN+rVV10 was typically 25 to 40% narrower than HSE06's, which may itself be too narrow."]}, "run_times": {"this_property": ["Our DFT code, r²SCAN+rVV10 single point with density of states (74 atoms, 45 k-points, 330-point k-mesh for the density of states): 4.4 min on 16 vCPUs (Intel Xeon)."]}}